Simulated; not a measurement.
{"formula": "ScCdSn", "space_group": "Cmmm", "property": "plasma frequency and Fermi velocity", "method": {"name": "r²SCAN", "program": "The DFT code and BoltzTraP2 26.3.1", "known_error": "In our tests on 28 metals, its plasma frequencies missed the measured ones by 13% in the median and were mostly too high, most of all in the magnets Fe and FeSn, at 1.7 and 2.6 times the measured."}, "notes": ["BoltzTraP2 interpolated the bands from 660 irreducible k-points. The sums over the Fermi surface are at 300 K, without spin–orbit coupling. The plasma frequency is Drude's, unscreened. All electrons are taken to have one mean free path λ, which isn't calculated. Correlations that make electrons heavier are left out."], "structure": {"cell": {"a": 4.324, "b": 14.389, "c": 4.264}, "sites": [["Sc", "4i", 0, 0.3399, 0], ["Cd", "2a", 0, 0, 0], ["Cd", "2c", 0.5, 0, 0.5], ["Sn", "4j", 0, 0.1677, 0.5]], "relaxed_in": "r²SCAN", "starting_structure": "a calculated one from the Open Quantum Materials Database"}, "values": {"plasma_frequency_eV": 4.09, "rms_fermi_velocity_1e5_m_per_s": 5.69, "resistivity_times_mean_free_path_1e-16_ohm_m2": 18.0, "lowest_plasma_frequency_eV": 3.77, "highest_plasma_frequency_eV": 4.57, "resistivity_times_mean_free_path_along_best_axis_1e-16_ohm_m2": 14.1, "resistivity_times_mean_free_path_along_worst_axis_1e-16_ohm_m2": 21.8}, "ground_state": {"method": "r²SCAN", "program": "dft", "energy_above_hull_meV_per_atom": 26, "magnetic_order": "none"}, "notes_on_the_results": {"notes": ["The plasma frequency is 4.57 eV along a, 3.87 along b and 3.77 along c, with a root mean square of 4.09. On their own k-mesh, these sums have 0.44 states per eV and atom at the Fermi level.", "The resistivity times λ is 14.1 × 10⁻¹⁶ Ω m² along a, 20.1 along c and 21.8 along b, with a harmonic mean of 18.0."]}, "run_times": {"this_property": ["r²SCAN single point with band energies (6 atoms, 336 k-points, bands at 116 k-points): 21 s on 4 vCPUs (Intel Xeon).", "r²SCAN single point with band energies, 4 runs (6 atoms, 336 k-points): from 8 s (bands at 320 k-points) to 23 s (bands at 660 k-points) on 16 vCPUs (Intel Xeon), summing to 56 s.", "BoltzTraP2, band interpolation and Boltzmann transport, 3 runs (6 atoms, 6 bands): from 11 s (264 irreducible k-points) to 14 s (660 irreducible k-points) on 4 vCPUs (AMD EPYC), summing to 37 s.", "Together these used 19 vCPU-minutes."]}}